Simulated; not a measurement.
{"formula": "Ba2AgSb3", "space_group": "Fmmm", "property": "optical response and colour of a metal", "method": {"name": "r²SCAN+rVV10", "program": "dft", "known_error": "In our tests on 21 metals, its reflectance near 633 nm missed the measured one by 4 percentage points in the median, but by 19 to 28 in copper, TiN and AuAl₂, and in an earlier test by 38 in VN."}, "notes": ["The spectrum is that of independent particles, without local fields or spin–orbit coupling. The free electrons' damping isn't calculated, but taken as 0.1 eV. The transitions between bands are smeared by 0.1 eV, and their lifetimes, which would smooth peaks and dips, are left out.", "A reflectance is a flat surface's at normal incidence, and the colour is that of its mirror reflection in daylight. They and ε are means over polarisations. The film is free-standing and has that mean ε, and the sunlight is AM1.5G. The sphere is far smaller than the wavelength, and a value for a range is a mean over photon energy.", "The lowest plasmon is taken as the first energy at which ε₁ rises through zero with an ε₂ under 2, or under 5 if that zero is sharp. The strongest peak of energy loss can lie far higher. Over 8 eV ε₁ often grazes zero, so the plasmon can be many eV wide, and another zero could have counted. Its energy hasn't been tested against measurement."], "values": {"unscreened_plasma_energy_of_free_electrons_eV": 2.44, "least_unscreened_plasma_energy_over_polarisations_eV": 1.23, "polarisation_of_plasmon_and_onset": "along b", "lowest_plasmon_eV": 10.51, "interband_onset_eV": null, "reflectance_percent": {"450 nm": 44, "550 nm": 43, "633 nm": 43, "650 nm": 43}, "permittivity_at_633_nm": {"ε1": 6.4, "ε2": 13}, "interband_ε2": {"0.5 eV": 13, "0.75 eV": 15, "1 eV": 12, "1.25 eV": 11, "1.5 eV": 11, "2 eV": 13, "3 eV": 11, "5 eV": 6.0}, "colour_CIELAB": {"L*": 72, "a*": 1, "b*": -1, "C*": 1}, "sunlight_absorbed_by_an_opaque_piece_percent": 58, "daylight_through_a_10_nm_film_percent": 32, "width_of_hyperbolic_range_eV": 0.0, "absorption_of_a_small_sphere_in_water_um2_per_um3": {"400 to 700 nm": 14, "700 to 1350 nm": 5.1}, "mean_interband_ε2_from_800_to_2500_nm": 12}, "structure": {"cell": {"a": 9.654, "b": 10.48, "c": 16.171}, "sites": [["Ba", "8f", 0.25, 0.25, 0.25], ["Ba", "8g", 0.2414, 0, 0], ["Ag", "8i", 0, 0, 0.325], ["Sb", "8i", 0, 0, 0.159], ["Sb", "16m", 0, 0.2203, 0.4114]], "relaxed_in": "r²SCAN+rVV10", "starting_structure": "a guess, made by putting other elements into a known structure and scaling its cell"}, "ground_state": {"method": "r²SCAN+rVV10", "program": "dft", "energy_above_hull_meV_per_atom": 94, "magnetic_order": "none"}, "notes_on_the_results": {"notes": ["The free electrons' plasma energy is 2.44 eV (1.2 along a, 3.3 along b and 2.4 along c). The plasmon is given for light polarised along b, where the crystal conducts best. That polarisation's ε₁ first rises through zero at 0.99 eV, but with an ε₂ of 18 that is too damped to count as a plasmon. The lowest zero that is sharp, or has little loss, is the plasmon at 10.51 eV.", "Up to 8 eV, the mean ε₂ of the transitions between bands has a local peak of 15 at 2.6 eV. For light polarised along b, the ε₂ of the transitions between bands is already over 1 at 0.3 eV, the lowest energy that is looked at, so no onset is given. A clear window, in which it stays under 1 just above the plasmon, is looked for only where the plasmon lies under 5 eV.", "At 633 nm, by axis, ε is 9.8 + 7.2i along a, −2.7 + 21i along b and 12 + 11i along c. Depending on the polarisation, it reflects 33% along a, 57% along b and 39% along c, a contrast of 24 points.", "The absorption of a small sphere of it in water has no strong, clear peak between 0.5 and 5 eV, but rises to 81 μm² per μm³ by 5 eV. The sphere's plasmon needs ε₁ near −3.5 and a small ε₂.", "From 2.63 eV to 5.85 eV, ε₁ is negative for one polarisation and positive for another, and that is the widest of several such stretches. But to count as hyperbolic it has to be larger in size than ε₂ in both, and no such range is 0.05 eV wide. Within that stretch it comes nearest at 4.76 eV, where ε is 3.8 + 6.7i along a, −2.5 + 6.3i along b and −3.7 + 6.3i along c."]}, "run_times": {"this_property": ["r²SCAN+rVV10 single point with independent-particle optics (12 atoms, 144 k-points, 36-point k-mesh for the optics, 214 bands, k·p interpolation between the k-points): 43 s on 16 vCPUs (AMD EPYC)."]}}